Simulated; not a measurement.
{"material": "amorphous SiO₂/largely crystalline HfO₂ with an oxide layer of 50% Gd and 50% Sm, at 3.6×10¹⁴ cations/cm²", "family": "thinner and thicker dipole layers between amorphous silica and largely crystalline hafnia", "design": {"dopant": "Sm", "codopant": "Gd", "share": 50, "cations": 4}, "added_cations_1e14_per_cm2": {"Gd": 1.81, "Sm": 1.81}, "method": "Learned potentials made this structure. NEP89 quenched the two films, and PET-MAD relaxed them, and then, with every mass set to 25 u, melted the middle of the stack at 5000 K, held it at 3200 K for 4.5 ps, cooled it to 1400 K in 9 ps and then to 100 K, and relaxed it. r²SCAN in VASP at 420 eV (PAW, Γ point, dipole correction) then relaxed it for up to 12 steps, towards 0.12 eV/Å. Atoms tagged 0 stayed where the potentials put them, and those tagged 2 moved as one body. A threshold shift is the vacuum step of a blank, which is the same stack with a layer of HfO₂, less this stack's. The learned potential is poor for open 4f shells, so it melted Y in place of Gd, and only the DFT relaxation tells the two apart. There Gd is trivalent, with its 4f electrons held in the core, so their levels are left out of the gap. The learned potential is poor for open 4f shells, so it melted Y in place of Sm, and only the DFT relaxation tells the two apart. There Sm is trivalent, with its 4f electrons held in the core, so their levels are left out of the gap. Our DFT code has no PAW file of Eu, Gd or Yb with 4f in the core, so VASP calculated these cells. The undoped ones are our DFT code's. The blank's layer has as many cations as this one. What HSE06 adds to the blank is taken from a blank with eight. No cell was tested for whether bonds still join the silica to the hafnia.", "check_against_measurements": "At this dose the method failed its check. With La, Al and Y, mean shifts from the blank were 0.165 V off, where predicting no shift gives 0.166, though the three came out in the measured order. From the stack with no layer, which wasn't the check's zero, they were 0.05 V off. The measured values were interpolated or scaled from other doses, and the other elements and quantities are unchecked at this one. Measured with Gd alone, in other stacks: about −0.35 V from a cap of unknown dose, though +0.11 V without the gate's silicon overlayer (Caraveo-Frescas et al., Applied Physics Letters, 2012). No measured shift was compared for Sm.", "limits": "There is no silicon channel, gate metal or fixed charge, and the layer was put at the interface by hand. The potentials have no explicit long-range electrostatics. PET-MAD's energies favour large dipoles more than r²SCAN's do, so it probably exaggerates differences between layers. The slab's free faces can set its gap. The melt's height is fixed by an assumed volume for each oxide, which the added thickness mostly repeats.", "note": "This is one small glass. Its step scatters from glass to glass by 0.6 to 1.2 V, depending on the layer, so only the mean of many is a prediction. A state's shares are of its weight inside VASP's PAW spheres, and another division would give other shares.", "caution": "Some of these results are doubtful; see the notes after them.", "zero_of_the_shifts": "The blank only adds HfO₂ to HfO₂, which should shift nothing, yet its vacuum step lies 0.21 ± 0.05 V from that of the stack with no layer, for an unknown cause. So the zero of these shifts is unsure by about that much, and those from the blank were mostly more negative than the measured ones.", "threshold_shift_of_all_cells_V": {"mean": -0.301, "standard_error": 0.076, "cells": 128, "mean_from_the_stack_with_no_layer": -0.088}, "r2SCAN": {"vacuum_step_hafnia_less_silica_eV": -1.046, "slab_gap_eV": 4.287, "highest_filled_state_shares": {"O": 0.88, "Si": 0.0, "Hf": 0.05, "Sm": 0.04, "Gd": 0.03}, "lowest_empty_state_shares": {"O": 0.14, "Si": 0.0, "Hf": 0.86, "Sm": 0.0, "Gd": 0.0}, "threshold_shift_V": -0.309, "largest_force_left_eV_per_angstrom": 0.063, "dopants": {"Gd": {"effective_coordination_number": 6.07, "oxygen_bond_angstrom": 2.353, "share_of_its_oxygens_on_Si": 0.55, "share_of_its_oxygens_on_Hf": 0.45}, "Sm": {"effective_coordination_number": 5.12, "oxygen_bond_angstrom": 2.301, "share_of_its_oxygens_on_Si": 0.45, "share_of_its_oxygens_on_Hf": 0.73}}, "Si_O_Si_bridges": 44, "oxygens_on_one_Si": 8, "O_O_bonds": 0}, "structure_from_the_learned_potentials": {"cell_angstrom": [10.5, 10.5, 28.0], "elements": "O O O O O O Si Si O Si Si O Si Si O O O Si O O O O O Si O Si O O O O O O Si O O Si Si Si O Si O O O O Si O O O Si O O Si Si Si O Si O O O Si O Si O O O Si O O O Si O O O Hf O Hf O O Hf O O O O O Hf Hf O O O O O O Hf O Hf O O O O Hf O O O O O O Hf Hf Hf Hf O O Hf O O O Hf Hf O O O Hf O O O Hf Hf Hf O Hf O O O Hf Hf O O Hf O O O O O Hf Sm O O O Gd O Gd O Sm O", "tags": "0100101101011100000011111000011001011101100101010000111000100011111111112112211222121222121121121111222111121211222221222121222221211211121121111111111111", "positions_angstrom": [[6.141, 8.973, 7.443], [10.244, 5.585, 14.537], [9.391, 1.949, 9.203], [10.166, 5.298, 6.397], [0.685, 7.682, 9.994], [6.963, 2.756, 8.556], [8.453, 3.24, 9.358], [9.944, 10.216, 12.369], [1.742, 6.793, 5.625], [3.993, 8.89, 10.701], [8.683, 5.002, 7.003], [9.382, 0.037, 13.819], [7.32, 4.392, 13.842], [2.33, 0.602, 11.653], [5.403, 3.307, 6.598], [3.148, 7.397, 7.802], [1.824, 9.548, 8.126], [3.17, 6.574, 6.397], [3.683, 3.306, 8.576], [4.172, 9.455, 9.192], [3.561, 5.721, 15.296], [6.058, 3.397, 13.593], [8.568, 7.143, 10.895], [2.925, 3.399, 10.063], [4.094, 7.256, 10.478], [0.199, 6.823, 6.148], [8.494, 9.266, 6.719], [4.538, 7.1, 5.669], [6.724, 8.22, 5.148], [0.365, 3.614, 12.795], [1.353, 3.89, 10.282], [7.877, 6.436, 6.782], [0.592, 8.653, 8.713], [0.175, 5.86, 11.652], [10.077, 9.801, 9.197], [9.026, 0.404, 9.664], [10.16, 7.325, 11.188], [4.439, 10.137, 13.397], [7.638, 0.006, 8.957], [7.354, 6.511, 11.801], [4.127, 8.902, 14.39], [3.407, 5.007, 6.649], [8.854, 4.558, 8.577], [10.22, 8.551, 12.302], [5.357, 8.448, 6.086], [7.88, 5.148, 12.536], [4.016, 9.436, 6.428], [2.883, 1.892, 10.754], [8.147, 7.855, 5.937], [7.968, 3.675, 6.318], [6.979, 1.038, 6.61], [7.304, 10.127, 7.431], [10.2, 3.99, 14.233], [4.83, 5.824, 10.048], [5.461, 0.791, 14.028], [4.506, 4.257, 7.564], [0.11, 7.644, 7.549], [5.345, 5.358, 8.478], [6.242, 5.95, 10.786], [3.329, 9.028, 7.877], [9.567, 7.525, 5.169], [6.842, 2.643, 6.946], [9.127, 3.724, 10.808], [0.745, 0.622, 11.954], [2.543, 9.591, 11.034], [5.427, 2.309, 14.679], [3.866, 4.632, 10.663], [3.145, 0.581, 13.047], [4.923, 9.478, 11.918], [0.109, 4.253, 11.308], [8.846, 0.206, 11.256], [8.619, 3.416, 14.189], [10.496, 3.402, 22.85], [3.521, 9.125, 17.617], [8.726, 7.73, 17.098], [10.494, 10.092, 21.325], [5.245, 8.974, 21.037], [5.413, 5.107, 17.114], [5.215, 6.407, 18.696], [5.244, 6.252, 20.838], [5.245, 3.722, 21.028], [6.993, 3.402, 22.848], [5.253, 10.295, 17.277], [8.744, 8.977, 21.032], [5.392, 1.163, 18.752], [6.995, 4.84, 21.318], [10.497, 6.208, 22.79], [10.492, 0.958, 22.802], [1.734, 10.286, 17.234], [1.744, 8.972, 21.033], [7.096, 2.332, 18.941], [3.468, 5.157, 19.014], [1.744, 7.5, 22.422], [3.491, 0.126, 19.155], [3.56, 4.093, 16.785], [8.746, 3.727, 21.036], [4.819, 2.81, 17.902], [0.046, 7.581, 18.787], [1.55, 5.219, 17.005], [6.955, 8.962, 17.367], [5.252, 1.001, 20.841], [8.745, 6.254, 20.836], [3.492, 8.648, 22.852], [7.083, 10.311, 19.142], [3.511, 7.77, 19.096], [1.993, 7.791, 17.085], [6.98, 3.75, 17.506], [1.745, 2.253, 22.427], [8.751, 6.416, 18.692], [5.244, 7.501, 22.425], [10.46, 2.329, 18.993], [8.75, 4.94, 17.326], [10.497, 4.838, 21.319], [3.495, 6.205, 22.794], [1.749, 6.249, 20.836], [10.493, 8.649, 22.849], [3.495, 10.086, 21.324], [0.035, 8.936, 17.262], [6.994, 6.208, 22.793], [6.995, 8.65, 22.851], [8.746, 1.007, 20.841], [1.626, 1.148, 18.721], [1.747, 3.72, 21.032], [6.965, 8.575, 15.432], [3.496, 3.399, 22.849], [3.496, 4.838, 21.319], [8.744, 7.504, 22.42], [5.246, 2.254, 22.423], [3.497, 0.957, 22.793], [8.782, 1.124, 18.717], [1.741, 1.0, 20.844], [5.068, 7.78, 17.087], [8.831, 2.488, 17.15], [6.995, 10.092, 21.326], [0.064, 3.73, 17.505], [10.457, 10.31, 19.133], [6.948, 5.057, 19.19], [8.745, 2.254, 22.427], [8.774, 10.336, 17.034], [2.055, 2.782, 17.646], [6.999, 0.96, 22.801], [0.078, 5.081, 19.178], [6.953, 7.553, 18.85], [1.797, 6.44, 18.717], [1.605, 6.623, 15.235], [6.608, 2.319, 15.843], [6.913, 7.444, 13.025], [4.05, 2.867, 15.276], [8.652, 7.408, 14.739], [0.093, 8.274, 15.376], [5.345, 7.099, 14.901], [7.105, 5.511, 14.984], [8.611, 1.361, 15.285], [0.246, 3.124, 15.471]]}, "structure_after_r2SCAN": {"cell_angstrom": [10.5, 10.5, 28.0], "elements": "O O O O O O Si Si O Si Si O Si Si O O O Si O O O O O Si O Si O O O O O O Si O O Si Si Si O Si O O O O Si O O O Si O O Si Si Si O Si O O O Si O Si O O O Si O O O Si O O O Hf O Hf O O Hf O O O O O Hf Hf O O O O O O Hf O Hf O O O O Hf O O O O O O Hf Hf Hf Hf O O Hf O O O Hf Hf O O O Hf O O O Hf Hf Hf O Hf O O O Hf Hf O O Hf O O O O O Hf Sm O O O Gd O Gd O Sm O", "tags": "0100101101011100000011111000011001011101100101010000111000100011111111112112211222121222121121121111222111121211222221222121222221211211121121111111111111", "positions_angstrom": [[6.141, 8.973, 7.443], [10.653, 5.653, 14.392], [9.391, 1.949, 9.203], [10.166, 5.298, 6.397], [0.793, 7.672, 9.958], [6.963, 2.756, 8.556], [8.45, 3.236, 9.355], [10.008, 10.089, 12.332], [1.742, 6.793, 5.625], [4.05, 8.893, 10.71], [8.683, 5.002, 7.003], [9.417, -0.332, 13.806], [7.623, 4.48, 13.791], [2.402, 0.586, 11.724], [5.403, 3.307, 6.598], [3.148, 7.397, 7.802], [1.824, 9.548, 8.126], [3.17, 6.574, 6.397], [3.683, 3.306, 8.576], [4.172, 9.455, 9.192], [4.063, 5.686, 15.308], [6.391, 3.434, 13.585], [8.639, 7.122, 10.693], [2.957, 3.373, 10.065], [4.143, 7.256, 10.5], [0.199, 6.823, 6.148], [8.494, 9.266, 6.719], [4.538, 7.1, 5.669], [6.724, 8.22, 5.148], [0.574, 3.579, 12.69], [1.375, 3.835, 10.166], [7.877, 6.436, 6.782], [0.592, 8.653, 8.713], [0.213, 5.787, 11.514], [10.077, 9.801, 9.197], [9.03, 0.405, 9.664], [10.214, 7.242, 11.068], [4.611, 10.174, 13.395], [7.638, 0.006, 8.957], [7.46, 6.542, 11.693], [4.361, 8.946, 14.428], [3.407, 5.007, 6.649], [8.854, 4.558, 8.577], [10.278, 8.425, 12.224], [5.357, 8.448, 6.086], [8.047, 5.212, 12.422], [4.016, 9.436, 6.428], [2.906, 1.886, 10.809], [8.147, 7.855, 5.937], [7.968, 3.675, 6.318], [6.979, 1.038, 6.61], [7.304, 10.127, 7.431], [10.524, 4.063, 14.155], [4.859, 5.814, 10.061], [5.682, 0.83, 13.912], [4.506, 4.257, 7.564], [0.11, 7.644, 7.549], [5.345, 5.358, 8.478], [6.286, 5.935, 10.772], [3.329, 9.028, 7.877], [9.567, 7.525, 5.169], [6.842, 2.643, 6.946], [9.156, 3.668, 10.804], [0.811, 0.54, 12.056], [2.606, 9.578, 11.089], [5.783, 2.307, 14.643], [3.885, 4.622, 10.669], [3.266, 0.571, 13.09], [5.008, 9.497, 11.894], [0.165, 4.182, 11.227], [8.919, 0.182, 11.263], [8.937, 3.537, 14.127], [10.992, 3.354, 22.751], [4.0, 9.096, 17.544], [9.204, 7.752, 17.026], [10.99, 10.045, 21.225], [5.741, 8.926, 20.938], [5.897, 5.044, 17.086], [5.697, 6.371, 18.617], [5.74, 6.204, 20.739], [5.741, 3.675, 20.929], [7.488, 3.355, 22.748], [5.73, 10.261, 17.213], [9.24, 8.93, 20.932], [5.859, 1.128, 18.669], [7.49, 4.793, 21.219], [10.993, 6.161, 22.69], [10.988, 0.911, 22.702], [2.223, 10.27, 17.171], [2.24, 8.925, 20.934], [7.554, 2.272, 18.862], [3.936, 5.121, 18.907], [2.24, 7.452, 22.322], [3.972, 0.078, 19.075], [4.004, 4.086, 16.776], [9.241, 3.68, 20.936], [5.22, 2.759, 17.889], [0.519, 7.53, 18.709], [1.994, 5.202, 16.923], [7.435, 8.934, 17.332], [5.748, 0.954, 20.741], [9.24, 6.207, 20.736], [3.987, 8.601, 22.752], [7.575, 10.258, 19.06], [3.99, 7.722, 19.008], [2.45, 7.784, 17.04], [7.458, 3.732, 17.479], [2.24, 2.206, 22.327], [9.234, 6.399, 18.593], [5.74, 7.454, 22.325], [10.938, 2.279, 18.902], [9.212, 4.924, 17.249], [10.993, 4.791, 21.219], [3.991, 6.158, 22.694], [2.245, 6.202, 20.736], [10.989, 8.602, 22.749], [3.99, 10.039, 21.224], [0.517, 8.934, 17.227], [7.49, 6.161, 22.693], [7.491, 8.603, 22.751], [9.242, 0.959, 20.741], [2.113, 1.122, 18.638], [2.242, 3.672, 20.932], [7.383, 8.671, 15.383], [3.992, 3.352, 22.749], [3.991, 4.791, 21.219], [9.24, 7.457, 22.321], [5.742, 2.207, 22.323], [3.993, 0.91, 22.694], [9.26, 1.097, 18.646], [2.236, 0.952, 20.744], [5.567, 7.761, 17.054], [9.273, 2.494, 17.125], [7.491, 10.045, 21.226], [0.532, 3.706, 17.441], [10.956, 10.274, 19.053], [7.446, 5.007, 19.119], [9.241, 2.207, 22.328], [9.276, 10.337, 16.978], [2.477, 2.766, 17.552], [7.495, 0.912, 22.701], [0.562, 5.032, 19.09], [7.441, 7.49, 18.777], [2.268, 6.411, 18.627], [2.101, 6.676, 15.086], [7.0, 2.276, 15.778], [7.095, 7.538, 12.884], [4.42, 2.842, 15.279], [9.113, 7.702, 14.541], [0.581, 8.4, 15.316], [5.767, 7.153, 14.83], [7.486, 5.625, 14.902], [9.05, 1.392, 15.194], [0.584, 3.15, 15.359]]}, "notes_on_the_results": {"known_limit": "Where our DFT code holds a lanthanide's 4f shell in the core, it uses pslibrary's PAW files with an added f projector. That projector was set by agreement with VASP, so a repeat in VASP isn't wholly independent. "}, "run_times": ["melt and quench of 2 cells with the learned potential PET-MAD, 64 runs (154 atoms): 2,703 to 4,880 s each on 4 vCPUs (AMD EPYC).", "r²SCAN relaxation in VASP, 128 runs (154 atoms): 825 to 3,685 s each on 16 vCPUs (AMD EPYC, Intel Xeon).", "HSE06 single point in VASP, 4 runs (154 atoms): 1,452 to 1,565 s each on 16 vCPUs (AMD EPYC)."]}